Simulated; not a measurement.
{"material": "amorphous Fe₄₆Co₃₈B₁₆", "nominal_atomic_percent": {"B": 16.0, "Co": 38.0, "Fe": 46.0}, "how_its_cells_were_made": "The learned potential PET-OMat-S 1.0 cooled 4 melts of about 100 atoms (starting temperature 2600 to 2800 K) at 72 to 78 K/ps, with its pressure corrected to DFT's, to 45% of their starting temperature, and then to 300 K in a few ps. VASP, in r²SCAN at one k-point, with collinear spin from a ferromagnetic start, then relaxed each glass's atoms and volume at 0 K. So fast a quench leaves more disorder than a real glass has, and the composition may really crystallise or unmix.", "cell": "Number 2 of 4. One cell's values scatter about the glass's.", "atoms_in_the_cell": {"B": 16, "Co": 38, "Fe": 46}, "structure": {"method": "A learned potential's quench, relaxed in r²SCAN by VASP.", "cubic_cell_side_angstrom": 10.164, "positions_angstrom": {"B": [[3.16, 3.01, 5.51], [7.45, 1.62, 2.96], [1.22, 3.44, 2.77], [5.61, 8.97, 1.96], [0.67, 6.56, 4.04], [9.26, 9.99, 8.28], [5.9, 5.4, 0.07], [9.48, 3.07, 0.44], [5.59, 9.53, 7.56], [8.92, 8.28, 2.02], [2.17, 9.53, 6.51], [0.15, 0.6, 3.75], [8.53, 3.08, 6.88], [7.72, 7.22, 4.97], [3.61, 2.96, 1.32], [4.96, 2.8, 5.65]], "Co": [[7.21, 8.7, 0.76], [9.51, 8.82, 0.04], [6.49, 8.87, 5.75], [3.34, 6.93, 5.85], [3.72, 9.83, 2.2], [7.95, 4.55, 10.04], [7.76, 2.41, 1.15], [8.65, 0.14, 2.09], [7.02, 6.86, 9.33], [2.08, 3.64, 7.15], [6.68, 2.19, 4.73], [0.3, 0.24, 5.76], [1.63, 3.17, 0.78], [7.98, 0.5, 9.79], [4.29, 6.54, 9.7], [9.91, 4.64, 1.58], [5.61, 6.98, 1.52], [6.55, 6.1, 3.51], [9.71, 6.12, 9.79], [2.27, 7.74, 3.68], [6.54, 3.13, 7.1], [3.99, 1.46, 4.34], [8.25, 2.62, 8.85], [3.56, 3.93, 9.54], [1.93, 5.21, 5.17], [8.57, 5.09, 7.86], [2.58, 1.28, 6.48], [0.0, 4.09, 6.34], [1.05, 5.93, 7.69], [5.16, 7.62, 7.69], [6.12, 0.63, 1.14], [2.1, 1.47, 2.4], [4.24, 4.6, 5.98], [6.48, 4.55, 1.77], [7.28, 8.34, 3.24], [3.35, 5.55, 7.85], [7.48, 6.89, 6.99], [7.94, 3.72, 3.27]], "Fe": [[1.4, 7.77, 9.87], [1.33, 2.37, 4.68], [4.1, 1.41, 0.12], [3.17, 3.59, 3.38], [0.08, 1.85, 7.42], [3.99, 5.97, 3.71], [7.73, 4.74, 5.47], [9.66, 7.66, 8.09], [8.0, 6.5, 1.28], [2.16, 9.99, 4.28], [5.55, 4.12, 4.1], [3.18, 7.53, 1.49], [6.01, 1.09, 8.69], [4.77, 8.16, 3.74], [9.59, 6.35, 5.77], [1.94, 5.51, 0.08], [2.43, 9.88, 0.11], [5.43, 0.89, 6.21], [0.08, 1.15, 10.13], [7.38, 8.95, 8.32], [1.15, 7.92, 5.91], [4.93, 8.91, 9.92], [7.91, 0.94, 6.9], [8.85, 8.79, 6.23], [8.18, 0.16, 4.43], [9.9, 8.57, 3.94], [0.93, 9.51, 2.0], [5.78, 5.14, 8.11], [1.09, 9.83, 8.18], [2.13, 1.92, 8.87], [3.71, 0.05, 8.1], [4.29, 2.68, 7.73], [5.81, 3.21, 9.96], [9.83, 2.18, 2.45], [9.07, 2.29, 4.99], [0.43, 7.08, 1.78], [2.74, 7.92, 7.97], [0.33, 3.86, 8.97], [10.11, 4.43, 4.03], [5.36, 2.42, 2.38], [1.88, 5.42, 2.59], [8.86, 6.34, 3.43], [5.65, 6.5, 5.61], [4.08, 9.12, 5.85], [5.84, 0.15, 3.61], [4.19, 4.92, 1.51]]}}, "density": {"method": "The volume that VASP's r²SCAN gave after the learned potential's quench.", "known_error": "Against 31 measured amorphous metals it was 3% high on average, and its root-mean-square error in a change was 9%.", "g_per_cm3": 7.88}}